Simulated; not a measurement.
{"formula": "GaSnO2F", "space_group": "P4mm", "property": "relaxed structure and formation energy", "method": {"name": "r²SCAN", "program": "dft", "known_error": "On layered and molecular crystals in our tests, it missed measured formation enthalpies by 0.09 eV per atom on average, and without dispersion forces made volumes 4% too large. Its competing phases and elements may have used any of our builds. Put on one zero, their energies agreed within 0.13 meV per atom in nine of ten, but about one magnetic run in fifty ended in another state."}, "notes": ["The values with spin–orbit coupling rest on a further run, with no atom moved. All the others leave it out.", "The hull is built from a list of measured and predicted phases of these elements, in the same method. Most of those were relaxed by a learned potential and then loosely by DFT, which in a few left the potential's cell as it was.", "Our list of phases has no other structure of this formula, so none was compared.", "The gap in r²SCAN is typically 20 to 30% too narrow, by our tests."], "values": {"formation_energy_eV_per_atom": -1.962, "energy_above_hull_meV_per_atom": 85, "cohesive_energy_eV_per_atom": 4.49, "band_gap_eV": 2.57, "gap_is_direct": false, "least_direct_gap_eV": 3.24, "density_g_per_cm3": 5.79, "volume_Å3_per_atom": 13.74, "magnetic_order": "none", "formation_energy_with_spin_orbit_eV_per_atom": -1.956, "band_gap_with_spin_orbit_eV": 2.57, "least_direct_gap_with_spin_orbit_eV": 3.23, "dimensions_of_bonding": 2, "is_polar": true, "nearest_neighbours_Å": {"Ga–F": 1.82, "Ga–O": 1.96, "Sn–O": 2.27}, "neighbours": {"Ga": "1 F at 1.82 Å and 4 O at 1.96 Å [GaFO₄ square pyramid]", "Sn": "4 O at 2.27 Å [SnO₄, all to one side, with angles of 71 and 111°]", "O": "2 Ga at 1.96 Å (145° apart) and 2 Sn at 2.27 Å", "F": "1 Ga at 1.82 Å"}, "shortest_distances_of_other_pairs_Å": {"Ga–Sn": 3.25, "Ga–Ga": 3.75, "Sn–Sn": 3.75}, "lowest_mixture_of_other_formulas": [{"formula": "Ga2O3", "space_group": "C2/m", "share_of_atoms": 0.5, "formation_energy_eV_per_atom": -2.087, "structure_is_from": "the Materials Project"}, {"formula": "Sn4OF6", "space_group": "P2_12_12_1", "share_of_atoms": 0.367, "formation_energy_eV_per_atom": -2.227, "structure_is_from": "the Materials Project"}, {"formula": "SnO2", "space_group": "P4_2/mnm", "share_of_atoms": 0.1, "formation_energy_eV_per_atom": -1.869, "structure_is_from": "the Materials Project"}, {"formula": "Sn", "share_of_atoms": 0.033}], "energy_above_that_mixture_meV_per_atom": 85}, "structure": {"cell": {"a": 3.747, "c": 4.894}, "sites": [["Ga", "1a", 0, 0, 0], ["Sn", "1b", 0.5, 0.5, 0.3842], ["O", "2c", 0.5, 0, 0.1211], ["F", "1a", 0, 0, 0.6279]], "relaxed_in": "r²SCAN", "before_relaxation": {"source": "a calculated one from the Open Quantum Materials Database", "space_group": "P4mm", "cell": {"a": 3.753, "c": 4.583}, "sites": [["Ga", "1a", 0, 0, 0], ["Sn", "1b", 0.5, 0.5, 0.4071], ["O", "2c", 0.5, 0, 0.1184], ["F", "1a", 0, 0, 0.5934]]}}, "notes_on_the_results": {"notes": ["DFT reaches this structure both by itself and after a learned potential has taken the relaxation's first steps. No distortion of lower symmetry was looked for, except any that an order of spins or orbitals brings, so the crystal may be unstable against one.", "Through its 4 O and 1 F, Ga shares edges with 4 Sn, and corners with 4 Ga (Ga–O–Ga 145°). Through its 4 O, Sn shares edges with 4 Ga, and corners with 4 Sn (Sn–O–Sn 111°).", "The strongest bonds, judged by their lengths, form layers, and the shortest contact between those is Sn–F at 2.91 Å. The longer bonds between the layers would make it count as three-dimensional if all were about 0.1 Å shorter, so calling it layered says little about how firmly the layers hold.", "The formation energy is relative to α-Ga, grey Sn, O₂ molecules and F₂ molecules.", "No moments survive from a start with parallel spins.", "The band gap is indirect, from R to Γ. The least direct gap lies at Z."]}, "run_times": {"relaxation_and_ground_state": ["The learned potential PET-MAD, first guess at the structure, which DFT may not use (5 atoms): 11 s on 4 vCPUs (AMD EPYC).", "r²SCAN single point, 3 runs (5 atoms): from 5 s (96 k-points) to 7 s (150 k-points, spin-polarised) on 4 vCPUs (AMD EPYC), summing to 18 s.", "r²SCAN relaxation, 4 runs (5 atoms): from 6 s (96 k-points, 3 steps) to 10 s (96 k-points, 7 steps) on 4 vCPUs (AMD EPYC), summing to 33 s.", "r²SCAN single point with band energies, 2 runs (5 atoms, 150 k-points): 5 s (bands at 30 k-points) and 7 s (bands at 97 k-points) on 4 vCPUs (AMD EPYC).", "r²SCAN+SOC single point with band energies (5 atoms, 96 k-points, bands at 10 k-points): 7 s on 4 vCPUs (AMD EPYC).", "Together these used 5.4 vCPU-minutes."]}}